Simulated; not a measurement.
{"formula": "SrB6", "space_group": "Pm-3m", "property": "cell", "units": {"volume": "Å³ per atom", "a": "Å"}, "notes": ["A calculated cell leaves out zero-point and thermal expansion, unless its method names them.", "The starting structure is a measured one from the Crystallography Open Database, with 7 atoms in the primitive cell.", "A method without structure_from relaxed the crystal itself. Its time sums all of its runs on this crystal, with any search of magnetic orders. A method with structure_from starts from that ground state, whose runs its time leaves out, and so does one with relaxed_again_from, which then relaxes the crystal by its own method. Runs on elements and free atoms, which many crystals share, are mostly left out too. Machines differ, so like runs' times can differ severalfold. K-points are counted before symmetry."], "calculated": {"the local density approximation": [{"method": "LDA", "program": "our DFT code", "values": {"volume": 10.1, "a": 4.135}, "vCPU_hours": 0.048, "longest_run": "Our DFT code, LDA single point with band energies (7 atoms, 500 k-points, bands at 347 k-points): 5 s on 4 vCPUs (AMD EPYC)"}], "GGAs": [{"method": "AM05", "program": "VASP 6.6.1", "values": {"volume": 10.39, "a": 4.174}}, {"method": "BLYP", "program": "our DFT code", "values": {"volume": 10.74, "a": 4.221}, "vCPU_hours": 0.037, "longest_run": "Our DFT code, BLYP single point (7 atoms, 128 k-points, spin-polarised): 3 s on 4 vCPUs (AMD EPYC)"}, {"method": "PBE", "program": "VASP 6.6.1", "values": {"volume": 10.55, "a": 4.196}}, {"method": "PBE", "program": "our DFT code", "values": {"volume": 10.56, "a": 4.197}, "vCPU_hours": 0.042, "longest_run": "Our DFT code, PBE single point with band energies (7 atoms, 500 k-points, bands at 340 k-points): 5 s on 4 vCPUs (AMD EPYC)"}, {"method": "PBEsol", "program": "our DFT code", "values": {"volume": 10.37, "a": 4.172}, "vCPU_hours": 0.047, "longest_run": "Our DFT code, PBEsol single point with band energies (7 atoms, 500 k-points, bands at 341 k-points): 5 s on 4 vCPUs (AMD EPYC)"}, {"method": "PBEsol", "program": "VASP 6.6.1", "values": {"volume": 10.37, "a": 4.172}}, {"method": "revPBE", "program": "our DFT code", "values": {"volume": 10.74, "a": 4.221}, "vCPU_hours": 0.042, "longest_run": "Our DFT code, revPBE single point with band energies (7 atoms, 500 k-points, bands at 339 k-points): 5 s on 4 vCPUs (AMD EPYC)"}, {"method": "RPBE", "program": "our DFT code", "values": {"volume": 10.8, "a": 4.228}, "vCPU_hours": 0.042, "longest_run": "Our DFT code, RPBE single point with band energies (7 atoms, 500 k-points, bands at 339 k-points): 5 s on 4 vCPUs (AMD EPYC)"}], "GGAs with dispersion forces": [{"method": "BEEF-vdW", "program": "VASP 6.6.1", "values": {"volume": 10.57, "a": 4.199}}, {"method": "optB86b-vdW", "program": "VASP 6.6.1", "values": {"volume": 10.49, "a": 4.187}}, {"method": "optB88-vdW", "program": "VASP 6.6.1", "values": {"volume": 10.5, "a": 4.189}}, {"method": "PBE+D3", "program": "our DFT code", "values": {"volume": 10.33, "a": 4.166}, "vCPU_hours": 0.046, "longest_run": "Our DFT code, PBE+D3 single point with band energies (7 atoms, 686 k-points, bands at 340 k-points): 5 s on 4 vCPUs (AMD EPYC)"}, {"method": "rev-vdW-DF2", "program": "VASP 6.6.1", "values": {"volume": 10.45, "a": 4.182}}, {"method": "revPBE+D3", "program": "our DFT code", "values": {"volume": 10.29, "a": 4.161}, "vCPU_hours": 0.046, "longest_run": "Our DFT code, revPBE+D3 single point with band energies (7 atoms, 686 k-points, bands at 340 k-points): 5 s on 4 vCPUs (AMD EPYC)"}, {"method": "rVV10", "program": "VASP 6.6.1", "values": {"volume": 10.55, "a": 4.195}}, {"method": "vdW-DF-cx", "program": "VASP 6.6.1", "values": {"volume": 10.49, "a": 4.188}}, {"method": "vdW-DF2", "program": "VASP 6.6.1", "values": {"volume": 10.72, "a": 4.218}}, {"method": "vdW-DF3-opt2", "program": "VASP 6.6.1", "values": {"volume": 10.4, "a": 4.176}}], "meta-GGAs": [{"method": "LAK", "program": "VASP 6.6.1", "values": {"volume": 10.62, "a": 4.205}}, {"method": "MS2", "program": "VASP 6.6.1", "values": {"volume": 10.4, "a": 4.175}}, {"method": "revTPSS", "program": "VASP 6.6.1", "values": {"volume": 10.42, "a": 4.178}}, {"method": "r²SCAN", "program": "our DFT code", "values": {"volume": 10.5, "a": 4.189}, "vCPU_hours": 0.061, "longest_run": "Our DFT code, r²SCAN single point (7 atoms, 256 k-points, spin-polarised, light settings): 12 s on 4 vCPUs (AMD EPYC 7R43)"}, {"method": "r²SCAN", "program": "VASP 6.6.1", "values": {"volume": 10.49, "a": 4.187}}, {"method": "r²SCAN", "program": "ABINIT 10.8.3", "values": {"volume": 10.5, "a": 4.189}}, {"method": "r²SCAN+D3", "program": "our DFT code", "values": {"volume": 10.39, "a": 4.174}, "vCPU_hours": 0.049, "longest_run": "Our DFT code, r²SCAN+D3 single point with band energies (7 atoms, 500 k-points, bands at 340 k-points): 6 s on 4 vCPUs (AMD EPYC)"}, {"method": "r²SCAN+D4", "program": "our DFT code", "values": {"volume": 10.41, "a": 4.177}, "vCPU_hours": 0.048, "longest_run": "Our DFT code, r²SCAN+D4 single point with band energies (7 atoms, 500 k-points, bands at 340 k-points): 6 s on 4 vCPUs (AMD EPYC)"}, {"method": "r²SCAN+rVV10", "program": "our DFT code", "values": {"volume": 10.46, "a": 4.183}, "vCPU_hours": 0.068, "longest_run": "Our DFT code, r²SCAN+rVV10 single point with band energies (7 atoms, 500 k-points, bands at 340 k-points): 6 s on 16 vCPUs (Intel Xeon)"}, {"method": "r²SCAN-L", "program": "VASP 6.6.1", "values": {"volume": 10.47, "a": 4.185}}, {"method": "SCAN", "program": "VASP 6.6.1", "values": {"volume": 10.4, "a": 4.175}}], "hybrid functionals": [{"method": "B3LYP", "program": "our DFT code", "values": {"volume": 10.58, "a": 4.199}, "vCPU_hours": 0.12, "longest_run": "Our DFT code, r²SCAN single point (7 atoms, 256 k-points, spin-polarised, light settings): 12 s on 4 vCPUs (AMD EPYC 7R43)"}, {"method": "HSE06", "program": "our DFT code", "values": {"volume": 10.46, "a": 4.183}, "vCPU_hours": 0.21, "longest_run": "Our DFT code, HSE06 relaxation (7 atoms, 108 k-points, 4 steps): 18 s on 16 vCPUs (Intel Xeon)"}, {"method": "HSE06", "program": "VASP 6.6.1", "values": {"volume": 10.45, "a": 4.182}}, {"method": "HSE06+D3", "program": "our DFT code", "values": {"volume": 10.19, "a": 4.147}, "vCPU_hours": 0.25, "longest_run": "Our DFT code, HSE06 single point with band energies (7 atoms, 256 k-points, bands at 4 k-points): 12 s on 16 vCPUs (Intel Xeon)"}, {"method": "HSEsol", "program": "our DFT code", "values": {"volume": 10.33, "a": 4.166}, "vCPU_hours": 0.35, "longest_run": "Our DFT code, HSEsol relaxation (7 atoms, 108 k-points, 5 steps): 28 s on 16 vCPUs (Intel Xeon)"}, {"method": "PBE0", "program": "our DFT code", "values": {"volume": 10.45, "a": 4.182}, "vCPU_hours": 0.21, "longest_run": "Our DFT code, PBE0 relaxation (7 atoms, 108 k-points, 4 steps): 18 s on 16 vCPUs (Intel Xeon)"}, {"method": "r²SCAN0", "program": "our DFT code", "values": {"volume": 10.42, "a": 4.179}, "vCPU_hours": 0.16, "longest_run": "Our DFT code, r²SCAN single point (7 atoms, 256 k-points, spin-polarised, light settings): 12 s on 4 vCPUs (AMD EPYC 7R43)"}, {"method": "r²SCANh", "program": "our DFT code", "values": {"volume": 10.47, "a": 4.185}, "vCPU_hours": 0.21, "longest_run": "Our DFT code, r²SCANh single point with band energies (7 atoms, 256 k-points, bands at 4 k-points): 14 s on 16 vCPUs (Intel Xeon)"}]}, "without_a_value": [{"methods": ["OFR2 in VASP"], "why": "Our set-up doesn't run it."}]}